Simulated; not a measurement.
{"formula": "Ga2O3", "space_group": "Pna2_1", "property": "quasiparticle band gap", "method": {"name": "G₀W₀ from r²SCAN, without phonons or spin–orbit coupling, but for the values that name the coupling", "program": "dft", "known_error": "In our tests on 25 oxides such as SnO₂, CaO and LaAlO₃, G₀W₀ from r²SCAN missed 12 measured band gaps by 0.4 eV on average, either way, and lay 0.3 above 13 edges of absorption."}, "notes": ["For the gap with spin–orbit coupling, each band edge is moved as the coupling moves it in r²SCAN.", "Excitons absorb light below this gap: by some tens of meV in a covalent semiconductor, by up to several tenths of an eV in an oxide, and by 1 to 4 eV where molecular ions or separate groups, such as NO₂⁻ or VO₄³⁻, hold them.", "The DFT code gives the quasiparticle levels, and our own scripts extrapolate them in plane waves and k-points and interpolate them onto a denser mesh of k-points.", "Coordinates of k are in the reciprocal axes of the conventional cell."], "caution": "Some of these results are doubtful; see the notes after them.", "structure": {"cell": {"a": 5.043, "b": 8.671, "c": 9.285}, "sites": [["Ga", "4a", 0.1788, 0.0319, 0], ["Ga", "4a", 0.1785, 0.3483, 0.2023], ["Ga", "4a", 0.1875, 0.6617, 0.013], ["Ga", "4a", 0.1922, 0.3493, 0.7907], ["O", "4a", 0.021, 0.1675, 0.1422], ["O", "4a", 0.0221, 0.4881, 0.637], ["O", "4a", 0.0272, 0.8247, 0.1306], ["O", "4a", 0.1509, 0.0019, 0.4075], ["O", "4a", 0.1508, 0.6708, 0.375], ["O", "4a", 0.1536, 0.3409, 0.4018]], "relaxed_in": "r²SCAN", "starting_structure": "a calculated one from the Materials Cloud three-dimensional crystals database, as copied in the data set Massive Atomic Diversity"}, "values": {"band_gap_eV": 4.96, "gap_type": "direct, or nearly so", "valence_top_at": "Γ", "conduction_bottom_at": "Γ", "least_direct_gap_eV": 4.96, "numerical_error_eV": 0.07, "quasiparticle_weight_at_valence_top": 0.78, "quasiparticle_weight_at_conduction_bottom": 0.84, "gap_between_the_same_states_in_r²SCAN_eV": 3.16, "gap_between_the_same_states_with_bare_exchange_eV": 12.9, "band_gap_with_spin_orbit_eV": 4.96, "least_direct_gap_with_spin_orbit_eV": 4.96}, "measured": ["Measured: band gap 4.9 eV (κ).", "Measured: smallest direct gap 4.9 eV (ε (κ)).", "Measured: smallest direct gap 5.0 eV (ε (κ))."], "ground_state": {"method": "r²SCAN", "program": "dft", "energy_above_hull_meV_per_atom": 16, "band_gap_eV": 3.16, "magnetic_order": "none"}, "notes_on_the_results": {"notes": ["Other k-points, in another valley or along a flat band, lie so near an edge in energy that whether the gap is direct is too close to tell. Taken at face value, the valence band is about as high at a point near k = (0.21, 0.04, 0.04) as at Γ.", "On 16 k-points, with the screening and the empty bands cut off at 100 eV, G₀W₀'s gap is an unconverged 4.58 eV. Extrapolating the mesh, from 8 and 16 points, changes that by −0.01 eV. Extrapolating the basis, by runs with harder PAW files and cutoffs of up to 260 eV on a coarser mesh, and by a remainder that is fitted to higher cutoffs in small cells, changes it by +0.38 eV. The numerical error is about ±0.07 eV, mostly from the basis.", "Spin–orbit coupling changes r²SCAN's gap by under 0.02 eV.", "The remaining notes are on the crystal's structure and ground state.", "The crystal lies 16 meV per atom above another structure of this formula, a measured one (COD 2004987) in space group C2/m."]}, "run_times": {"this_property": ["G₀W₀@r²SCAN quasiparticle energies with their ground state, 3 runs (40 atoms): from 43 s (2 k-points, 2,194 bands, 165 eV screening cutoff) to 2.9 min (16 k-points, 1,098 bands, 100 eV screening cutoff) on 16 vCPUs (AMD EPYC), summing to 4.5 min.", "G₀W₀@r²SCAN quasiparticle energies with their ground state, 2 runs (40 atoms, 2 k-points): 37 s (1,098 bands, 100 eV screening cutoff) and 85 s (1,232 bands, 105 eV screening cutoff) on 4 vCPUs (AMD EPYC).", "G₀W₀@r²SCAN quasiparticle energies with their ground state (40 atoms, 2 k-points, 4,105 bands, 260 eV screening cutoff): 3.1 min on 60 vCPUs (AMD EPYC).", "r²SCAN+SOC single point with band energies (40 atoms, 24 k-points, with a search for the band edges over many further k-points): 4 s on one H100 GPU.", "r²SCAN single point with band energies (40 atoms, 24 k-points, bands at 1 k-point): 15 s on 4 vCPUs (AMD EPYC 9R45).", "Together these used 4.5 vCPU-hours and 4 s of an H100."]}}